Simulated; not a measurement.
{"formula": "SbAsP2", "space_group": "Cm", "property": "effective masses", "method": {"name": "r²SCAN+rVV10 without spin–orbit coupling or phonons, as the bare bands' conductivity masses, averaged over each edge's carriers at 300 K", "program": "The DFT code and BoltzTraP2 26.3.1"}, "notes": ["The layers lie in the bc plane.", "A carrier's mass is the harmonic mean over directions.", "The distance to the next band is the least at one k-point, among the states within 0.1 eV of the edge.", "Coordinates of k are in the reciprocal axes of the conventional cell."], "caution": "Some of these results are doubtful; see the notes after them.", "values": {"electron_mass_mₑ": 0.28, "electron_masses_by_direction_mₑ": {"at 10° from the normal to the bc plane": 0.12, "at 10° from c": 0.72, "along b": 1.2}, "electron_mass_within_layers_mₑ": 0.82, "electron_density_of_states_mass_mₑ": 0.72, "effective_density_of_conduction_states_at_300_K_per_cm3": 1.5e+19, "conduction_bottom_at": "near k = (1, 0.1, 0)", "distance_to_the_next_conduction_band_eV": 0.94, "hole_mass_mₑ": 0.2, "hole_masses_by_direction_mₑ": {"at 13° from c": 0.11, "along b": 0.19, "at 13° from the normal to the bc plane": 2.1}, "hole_mass_within_layers_mₑ": 0.14, "hole_density_of_states_mass_mₑ": 0.52, "effective_density_of_valence_states_at_300_K_per_cm3": 9.5e+18, "valence_top_at": "near k = (0.33, 0, −0.35)", "distance_to_the_next_valence_band_eV": 1.42}, "structure": {"cell": {"a": 11.224, "b": 3.666, "c": 4.533, "beta": 91.51}, "sites": [["Sb", "2a", 0, 0, 0], ["As", "2a", 0.2317, 0, 0.1912], ["P", "2a", 0.5307, 0, 0.6198], ["P", "2a", 0.7229, 0, 0.5332]], "relaxed_in": "r²SCAN+rVV10", "starting_structure": "a calculated one from the Alexandria database"}, "ground_state": {"method": "r²SCAN+rVV10", "program": "dft", "energy_above_hull_meV_per_atom": 69, "magnetic_order": "none"}, "notes_on_the_results": {"notes": ["The gap of these bands, 0.16 eV, is well under HSE06's with spin–orbit coupling, 0.41, so a light band's mass is probably too light.", "The remaining notes are on the crystal's structure and ground state.", "In r²SCAN+rVV10, a gap as narrow as this crystal's is often half the real one, or less."], "on_the_method": {"known_error": "These bands' gap is far from HSE06's, which our tests don't cover, and a light band's mass can then be off by a factor of two or more."}}, "run_times": {"this_property": ["r²SCAN+rVV10 single point with band energies, 6 runs (4 atoms, 240 k-points): from 7 s (bands at 1 k-point) to 21 s (bands at 288 k-points) on 4 vCPUs (AMD EPYC), summing to 88 s.", "BoltzTraP2, band interpolation and Boltzmann transport (4 atoms, 2 bands, 651 irreducible k-points): 9 s on 4 vCPUs (AMD EPYC).", "Together these used 6.5 vCPU-minutes."]}}